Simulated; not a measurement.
{"material": "amorphous Ge₄₀Si₁₂Te₂₈Se₂₀", "family": "infrared chalcogenide glasses", "design": {"base": "Ge", "second": "Te", "second_percent": 28, "third": "Se", "third_percent": 20, "fourth": "Si", "fourth_percent": 12}, "nominal_atomic_percent": {"Ge": 40.0, "Se": 20.0, "Si": 12.0, "Te": 28.0}, "method": "One cell of this glass, which learned potentials quenched from the melt and DFT then relaxed. One cell's values scatter about the glass's. The melts were cooled under a load, which was chosen to bring six trial glasses near their measured densities. So fast a quench leaves more disorder than a real glass has, and the composition may really crystallise or unmix. VASP then calculated the cells in r²SCAN+rVV10 at one k-point, without spin. A cell counts as relaxed if no force is over 0.15 eV/Å. A learned potential proposes how the ions follow a strain or a field, and directions in which it slides are pinned. That can leave one cell's modulus a fifth too high. The moduli are Voigt's averages, an upper bound. Neighbours are counted within 0.4 Å of the sum of their covalent radii but not across four-membered rings, and their means are over the atoms. The mean bond length averages each kind of bond's median. The formation energy is from the elements' crystals and molecules, whose runs had their own cutoff and k-meshes, with no correction. The electrons' responses are plain r²SCAN's. The spectrum is of independent electrons on a finer mesh, with the empty bands raised by HSE06's shift. Tauc's line is fitted where α is 100,000 to 400,000 per cm. The index is at 1550 nm, from that spectrum alone. The index leaves out the defects' absorption, below the Tauc gap or under 0.25 eV in r²SCAN. A nearly gapless cell's index can be a fifth from the others'.", "check_against_measurements": {"summary": "Against measurements on chalcogenide films and glasses, this method's mean error, and its root-mean-square error in a change, were: density 3% low and 4% (32 cases, and 1 with no value); Young's modulus 14% low and 20% (32 cases); index 7% high and 11% (18 cases); dielectric constant κ 4% high and 24% (8 cases, and 2 with no value); Tauc gap 22% low and 29% (27 cases). Over amorphous materials of all sorts, they were 1% high and 2% for 50 bond lengths, and 1% high and 13% for 53 coordination numbers. Between like materials the Tauc gap did no better than predicting no change. There were too few cases to judge dielectric constant κ. No formation energy or thermal conductivity was compared.", "properties": {"density": {"bar": "met", "least_change_taken_as_resolved": "10%"}, "Young's modulus": {"bar": "missed, with an error in a change of 20%, against a bar of 13% and 44% for predicting no change", "least_change_taken_as_resolved": "22%"}, "refractive index": {"bar": "missed, with an error in a change of 11%, against a bar of 3.5% and 22% for predicting no change", "least_change_taken_as_resolved": "13%"}, "mean bond length": {"bar": "missed, with an error in a change of 2.7% among films, against a bar of 2% and 22% for predicting no change", "least_change_taken_as_resolved": "4%"}, "mean coordination number": {"bar": "missed, with an error in a change of 13% (15% among films), against a bar of 10% and 69% for predicting no change", "least_change_taken_as_resolved": "17%"}}, "failed": {"Tauc gap, between like materials": "an error in a change of 29%, against a bar of 9% and 24% for predicting no change"}}, "atoms_in_the_cell": {"Ge": 40, "Se": 20, "Si": 12, "Te": 28}, "density_g_per_cm3": 4.872, "youngs_modulus_gpa": 35.628, "mean_coordination": 3.04, "mean_bond_length_angstrom": 2.556, "formation_energy_ev_per_atom": -0.041, "static_dielectric_constant": 20.079, "refractive_index": 3.861, "tauc_gap_ev": 0.802, "bulk_modulus_gpa": 24.756, "shear_modulus_gpa": 14.137, "electronic_dielectric_constant": 12.496, "hse06_gap_between_levels_at_gamma_ev": 0.744, "failures": [], "structure_from_the_learned_potential": {"cubic_cell_side_angstrom": 14.262, "positions_angstrom": {"Ge": [[8.512, 13.916, 3.282], [13.576, 1.071, 1.421], [12.364, 13.521, 8.166], [12.543, 2.846, 9.819], [2.006, 1.799, 10.383], [0.605, 3.88, 10.2], [4.538, 8.083, 8.144], [3.843, 6.541, 12.759], [12.623, 0.423, 10.288], [5.651, 12.715, 14.102], [3.937, 13.268, 3.636], [7.3, 5.278, 11.742], [3.2, 4.235, 13.317], [0.52, 14.186, 11.331], [10.399, 2.888, 11.19], [13.759, 1.529, 5.16], [10.509, 0.579, 13.837], [11.235, 2.862, 7.676], [13.333, 10.339, 0.177], [8.262, 11.128, 10.103], [10.652, 0.538, 6.918], [5.95, 4.957, 9.574], [0.851, 9.061, 7.953], [2.175, 8.097, 13.799], [8.273, 7.985, 7.375], [6.306, 1.739, 0.494], [3.742, 2.127, 12.118], [0.583, 1.218, 13.514], [7.571, 2.225, 7.647], [4.712, 12.776, 10.242], [1.41, 4.904, 7.514], [8.384, 0.284, 0.842], [0.844, 11.592, 11.196], [2.397, 10.391, 12.838], [14.055, 12.17, 4.822], [12.976, 10.23, 10.61], [7.773, 11.599, 2.678], [12.0, 11.093, 8.442], [7.41, 12.145, 6.523], [12.599, 5.927, 9.801]], "Se": [[6.667, 13.892, 11.404], [6.17, 11.427, 8.617], [13.39, 10.047, 2.695], [7.403, 2.748, 5.327], [10.334, 9.23, 4.439], [9.882, 6.642, 1.781], [10.938, 7.524, 8.794], [5.423, 13.657, 5.754], [3.751, 4.186, 1.413], [9.651, 10.77, 8.024], [10.034, 5.623, 5.415], [7.521, 2.916, 12.346], [9.133, 3.859, 8.409], [7.613, 3.526, 1.625], [8.567, 0.087, 8.043], [13.374, 5.929, 7.367], [7.182, 8.281, 14.242], [11.51, 2.674, 13.435], [6.151, 6.439, 3.091], [5.168, 1.186, 2.805]], "Si": [[9.882, 7.818, 10.744], [1.409, 10.026, 2.604], [13.347, 4.382, 4.245], [6.101, 6.34, 13.618], [8.187, 9.422, 3.637], [6.703, 0.774, 4.421], [5.921, 1.749, 11.209], [5.914, 4.991, 1.315], [7.828, 7.634, 2.115], [10.861, 7.061, 3.811], [5.641, 2.594, 9.073], [11.94, 4.539, 6.105]], "Te": [[6.516, 9.459, 5.572], [0.213, 8.009, 10.307], [0.553, 3.91, 13.05], [12.398, 3.33, 2.158], [12.025, 13.292, 1.019], [1.594, 11.733, 0.681], [0.413, 13.964, 6.989], [3.642, 6.213, 10.126], [0.96, 0.265, 3.277], [2.228, 10.917, 4.804], [13.894, 7.705, 13.683], [10.33, 13.953, 11.37], [10.867, 9.729, 12.122], [10.845, 13.854, 4.481], [13.087, 9.801, 6.462], [9.914, 5.7, 12.156], [13.354, 6.829, 3.535], [7.494, 8.427, 10.14], [1.393, 3.683, 5.041], [5.209, 11.25, 2.243], [3.496, 1.561, 8.186], [3.097, 0.541, 14.042], [2.4, 7.405, 6.544], [6.143, 6.071, 7.182], [2.153, 11.163, 8.918], [8.361, 11.941, 0.095], [4.934, 10.77, 12.257], [2.766, 7.999, 2.088]]}}, "structure_relaxed_by_dft": {"cubic_cell_side_angstrom": 14.196, "positions_angstrom": {"Ge": [[8.496, 13.92, 3.243], [13.522, 1.017, 1.376], [12.305, 13.467, 8.185], [12.415, 2.882, 9.828], [2.012, 1.81, 10.245], [0.592, 3.899, 10.129], [4.415, 8.098, 8.067], [3.807, 6.59, 12.584], [12.636, 0.466, 10.271], [5.623, 12.713, 13.979], [3.97, 13.384, 3.846], [7.333, 5.319, 11.423], [3.189, 4.264, 13.13], [0.682, 14.09, 11.165], [10.251, 2.981, 11.185], [13.717, 1.421, 5.138], [10.525, 0.447, 13.697], [11.158, 2.889, 7.659], [13.171, 10.461, 14.14], [8.253, 10.848, 10.317], [10.572, 0.56, 6.956], [5.554, 4.951, 9.54], [0.84, 8.944, 8.007], [2.131, 8.168, 13.544], [8.098, 7.699, 7.294], [6.315, 1.807, 0.458], [3.743, 2.139, 11.975], [0.66, 1.115, 13.409], [7.512, 2.245, 7.668], [4.763, 12.677, 10.223], [1.407, 4.882, 7.514], [8.408, 0.353, 0.797], [0.987, 11.56, 10.655], [2.363, 10.455, 12.515], [13.863, 11.951, 4.866], [12.802, 10.459, 11.059], [7.719, 11.608, 2.681], [11.974, 11.064, 8.689], [7.659, 12.145, 6.715], [12.511, 5.878, 9.953]], "Se": [[6.691, 13.834, 11.381], [6.225, 11.329, 8.632], [13.247, 10.012, 2.503], [7.628, 2.734, 5.341], [10.308, 9.27, 4.373], [9.829, 6.643, 1.762], [10.802, 7.291, 8.82], [5.607, 13.671, 5.869], [3.743, 4.161, 1.285], [9.636, 10.712, 8.239], [10.024, 5.624, 5.372], [7.402, 2.946, 12.372], [9.06, 3.894, 8.438], [7.561, 3.599, 1.639], [8.555, 0.133, 8.227], [13.325, 5.945, 7.393], [7.135, 8.276, 14.112], [11.616, 2.487, 13.311], [6.076, 6.488, 3.022], [5.087, 1.347, 2.942]], "Si": [[9.762, 7.548, 10.792], [1.324, 10.075, 2.432], [13.298, 4.36, 4.224], [6.118, 6.311, 13.379], [8.139, 9.409, 3.637], [6.721, 0.853, 4.419], [5.931, 1.756, 11.117], [5.871, 5.061, 1.212], [7.778, 7.659, 2.06], [10.837, 7.084, 3.774], [5.496, 2.57, 8.973], [11.929, 4.568, 6.11]], "Te": [[6.519, 9.442, 5.603], [0.041, 8.174, 10.476], [0.559, 3.83, 12.999], [12.28, 3.243, 2.178], [11.933, 13.146, 1.141], [1.45, 11.753, 0.444], [0.436, 13.748, 6.964], [3.252, 6.336, 10.015], [0.984, 0.237, 3.22], [2.129, 10.808, 4.7], [13.79, 7.654, 13.607], [10.538, 13.463, 11.359], [10.39, 9.5, 12.191], [10.746, 13.702, 4.565], [12.996, 9.818, 6.57], [10.271, 5.562, 12.288], [13.348, 6.813, 3.525], [7.35, 8.191, 10.025], [1.377, 3.595, 5.039], [5.131, 11.355, 2.327], [3.508, 1.277, 8.104], [3.207, 0.614, 13.966], [2.314, 7.349, 6.439], [5.942, 5.911, 7.089], [2.593, 10.847, 8.502], [8.32, 11.927, 0.095], [4.972, 10.665, 12.222], [2.792, 8.13, 1.862]]}}, "run_times": ["melt and quench on a learned NEP in LAMMPS, and an anneal on PET-MAD-S 1.6, 6 runs (100 atoms): 724 to 1,324 s each on 4 vCPUs (AMD EPYC, Intel Xeon).", "r²SCAN+rVV10 relaxation in VASP, 6 runs (100 atoms): 340 to 1,157 s each on 16 vCPUs (AMD EPYC, Intel Xeon).", "r²SCAN response to a field in VASP, 4 runs (100 atoms): 1,147 to 2,859 s each on 16 vCPUs (AMD EPYC, Intel Xeon).", "r²SCAN+rVV10 force constants in VASP, 4 runs (100 atoms): 585 to 946 s each on 16 vCPUs (AMD EPYC).", "r²SCAN+rVV10 elastic constants in VASP, 6 runs (100 atoms): 850 to 1,157 s each on 16 vCPUs (AMD EPYC).", "HSE06 levels in VASP, 4 runs (100 atoms): 176 to 202 s each on 16 vCPUs (AMD EPYC).", "r²SCAN optical spectrum in VASP, 4 runs (100 atoms): 540 to 704 s each on 16 vCPUs (AMD EPYC)."]}